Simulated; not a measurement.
{"material": "amorphous SiO₂/largely crystalline HfO₂ with an oxide layer of 75% La and 25% Ba", "family": "dipole layers between amorphous silica and largely crystalline hafnia", "design": {"dopant": "La", "codopant": "Ba", "share": 25}, "added_cations_1e14_per_cm2": {"Ba": 1.81, "La": 5.44}, "method": "Learned potentials made this structure. NEP89 quenched the two films, and PET-MAD relaxed them, and then, with every mass set to 25 u, melted the middle of the stack at 5000 K, held it at 3200 K for 4.5 ps, cooled it to 1400 K in 9 ps and then to 100 K, and relaxed it. r²SCAN at 500 eV (PAW, Γ point, dipole correction) then relaxed it for up to 12 steps, towards 0.12 eV/Å. Atoms tagged 0 stayed where the potentials put them, and those tagged 2 moved as one body. The undoped stacks' and crystalline oxides' values were calculated beforehand in the DFT code, with the same PAW files. A threshold shift is the vacuum step of a blank, which is the same stack with a layer of HfO₂, less this stack's.", "check_against_measurements": "This method missed its check: for six elements, differences between mean shifts were 0.32 V off, where 0.25 was allowed and predicting no change gives 0.44. That supports a large change's direction, and not its size. The other quantities are unchecked. No measured shift was compared for Ba.", "limits": "There is no silicon channel, gate metal or fixed charge, and the layer was put at the interface by hand. The potentials have no explicit long-range electrostatics. PET-MAD's energies favour large dipoles more than r²SCAN's do, so it probably exaggerates differences between layers. The slab's free faces can set its gap. The melt's height is fixed by an assumed volume for each oxide, which the added thickness mostly repeats.", "note": "This is one small glass. Its step scatters from glass to glass by 0.6 to 1.2 V, depending on the layer, so only the mean of many is a prediction. A state's shares are as the DFT code divides it among the atoms, and another division would give other shares.", "zero_of_the_shifts": "The blank only adds HfO₂ to HfO₂, which should shift nothing, yet its vacuum step lies 0.26 ± 0.05 V from that of the stack with no layer, for an unknown cause. So the zero of these shifts is unsure by about that much, and those from the blank were mostly more negative than the measured ones.", "threshold_shift_of_all_cells_V": {"mean": -0.888, "standard_error": 0.074, "cells": 128, "mean_from_the_stack_with_no_layer": -0.624}, "r2SCAN": {"vacuum_step_hafnia_less_silica_eV": -0.492, "slab_gap_eV": 3.916, "highest_filled_state_shares": {"Si": 0.04, "O": 0.91, "Hf": 0.0, "La": 0.05, "Ba": 0.0}, "lowest_empty_state_shares": {"Si": 0.0, "O": 0.4, "Hf": 0.6, "La": 0.0, "Ba": 0.0}, "threshold_shift_V": -1.34, "largest_force_left_eV_per_angstrom": 1.0, "dopants": {"Ba": {"effective_coordination_number": 7.01, "oxygen_bond_angstrom": 2.775, "share_of_its_oxygens_on_Si": 0.57, "share_of_its_oxygens_on_Hf": 0.64}, "La": {"effective_coordination_number": 5.17, "oxygen_bond_angstrom": 2.399, "share_of_its_oxygens_on_Si": 0.7, "share_of_its_oxygens_on_Hf": 0.43}}, "Si_O_Si_bridges": 38, "oxygens_on_one_Si": 20, "O_O_bonds": 0}, "structure_from_the_learned_potentials": {"cell_angstrom": [10.5, 10.5, 30.0], "elements": "Si O O O O Si O Si O O O O O O O O Si O O O O Si Si O Si Si Si Si O O O O O O O O O Si O O O Si Si O O O Si O Si Si Si Si O O Si O O O O O O O Si Si O O Si Si O Si O O Hf O O O Hf O O Hf O Hf Hf Hf O O O Hf Hf Hf O O O O O O O O O O O Hf O Hf Hf O O O Hf Hf O Hf O Hf O O O O O Hf Hf O O O O O Hf O O O O Hf Hf O Hf O O O O O O O Hf Hf La La O O O La O O O La O O O Ba Ba La O La O", "tags": "1111100110011010000000000111011101111111110010011001101101101011000000012121111111212112121212121221222211211111112122222122211122122111222212221111111111111111111", "positions_angstrom": [[3.421, 1.264, 11.646], [5.635, 1.23, 14.999], [2.98, 6.111, 16.876], [1.693, 10.165, 9.953], [4.214, 0.264, 10.583], [8.188, 0.898, 7.007], [1.486, 5.811, 5.358], [8.428, 8.207, 16.953], [5.638, 3.817, 14.481], [5.612, 6.841, 7.354], [10.018, 4.666, 8.617], [8.042, 2.067, 10.494], [9.363, 4.344, 14.192], [2.063, 1.444, 7.978], [8.898, 8.9, 10.399], [3.98, 1.221, 6.029], [5.26, 0.381, 6.6], [0.76, 6.857, 7.673], [5.217, 0.581, 8.2], [10.128, 4.132, 6.111], [8.543, 2.496, 7.333], [6.962, 6.324, 8.153], [1.515, 7.2, 6.267], [6.756, 0.891, 6.195], [4.861, 9.972, 9.309], [4.746, 8.188, 14.389], [9.454, 1.617, 11.128], [9.476, 9.128, 11.88], [9.312, 0.175, 6.032], [7.676, 4.279, 18.761], [7.047, 4.284, 11.66], [6.738, 6.769, 11.849], [3.102, 7.544, 6.481], [2.98, 8.266, 11.4], [2.681, 2.432, 10.834], [2.356, 0.228, 12.373], [6.274, 9.412, 9.906], [9.61, 2.715, 13.93], [0.55, 8.798, 11.946], [10.407, 1.5, 9.788], [5.498, 2.725, 10.239], [5.485, 2.336, 13.824], [1.259, 4.335, 6.071], [4.125, 8.691, 8.615], [1.777, 5.515, 9.871], [7.865, 5.227, 7.287], [2.407, 1.551, 6.347], [3.294, 8.756, 14.824], [5.672, 7.863, 17.14], [0.943, 5.465, 8.494], [9.067, 4.085, 7.366], [7.742, 9.144, 9.31], [8.731, 8.417, 13.104], [0.387, 9.993, 7.897], [1.943, 9.465, 11.399], [9.249, 0.254, 12.036], [1.448, 0.438, 5.652], [4.11, 1.971, 12.975], [1.257, 9.88, 16.754], [7.754, 7.709, 8.586], [9.873, 2.646, 12.288], [8.077, 10.421, 8.352], [6.749, 2.735, 11.204], [6.148, 5.541, 11.053], [0.643, 8.482, 5.714], [5.111, 9.277, 6.275], [0.287, 9.986, 6.274], [4.492, 8.036, 7.159], [2.027, 2.975, 5.614], [0.948, 0.635, 8.898], [1.867, 4.512, 7.574], [8.505, 1.782, 14.611], [8.434, 9.73, 23.104], [2.851, 2.943, 20.972], [4.553, 9.723, 24.59], [8.127, 2.627, 21.061], [9.858, 1.614, 20.094], [1.2, 6.255, 14.065], [2.436, 4.512, 18.953], [3.656, 6.225, 18.845], [4.847, 7.607, 19.736], [3.741, 9.646, 19.217], [0.599, 0.968, 24.201], [4.334, 4.907, 15.823], [7.318, 0.981, 22.821], [2.251, 7.985, 18.905], [7.788, 9.578, 21.103], [5.85, 0.976, 24.214], [6.331, 8.098, 20.89], [3.191, 6.214, 23.11], [10.494, 3.486, 20.051], [1.744, 9.716, 24.628], [7.33, 6.305, 20.87], [4.553, 6.217, 24.591], [0.194, 9.909, 19.909], [1.745, 6.213, 24.628], [3.455, 1.023, 18.615], [6.998, 6.229, 24.642], [1.748, 2.714, 24.627], [7.091, 8.14, 17.937], [4.603, 4.473, 22.626], [0.601, 7.966, 24.205], [4.599, 0.971, 22.629], [0.6, 4.466, 24.204], [3.879, 2.937, 19.137], [5.701, 2.434, 19.968], [4.556, 2.725, 24.583], [8.145, 0.897, 19.201], [0.85, 4.574, 15.051], [1.239, 8.154, 20.617], [4.462, 8.856, 17.51], [6.821, 0.896, 20.663], [4.923, 4.824, 19.678], [1.538, 4.558, 20.732], [9.846, 0.98, 22.617], [0.314, 5.34, 16.733], [9.85, 7.974, 22.621], [4.603, 7.965, 22.632], [9.803, 9.729, 24.575], [5.85, 4.476, 24.216], [8.436, 6.229, 23.11], [4.557, 3.454, 17.235], [7.321, 7.977, 22.824], [6.999, 2.727, 24.636], [6.996, 9.727, 24.633], [9.732, 7.998, 17.939], [6.691, 4.342, 20.405], [5.476, 9.987, 20.183], [2.072, 0.966, 22.813], [9.804, 6.224, 24.583], [2.779, 6.274, 20.989], [8.434, 2.73, 23.105], [3.189, 9.717, 23.111], [2.799, 9.475, 21.015], [10.242, 10.128, 17.877], [5.532, 9.049, 13.292], [9.848, 4.478, 22.62], [2.076, 7.964, 22.82], [7.321, 4.482, 22.825], [2.072, 4.465, 22.815], [0.31, 6.333, 20.352], [9.806, 2.726, 24.577], [5.852, 7.973, 24.219], [3.189, 2.717, 23.106], [7.327, 10.212, 14.102], [2.753, 6.301, 12.283], [8.436, 7.068, 15.839], [2.788, 4.047, 14.998], [8.631, 9.774, 16.49], [7.827, 6.226, 13.743], [0.561, 2.545, 14.659], [4.548, 5.257, 11.164], [10.361, 1.564, 18.198], [1.599, 7.677, 16.08], [4.577, 6.533, 14.233], [6.593, 1.948, 12.647], [5.363, 6.281, 17.279], [7.178, 2.352, 16.989], [2.783, 1.041, 15.428], [9.586, 5.539, 18.563], [5.97, 8.284, 15.578], [3.675, 3.813, 9.485], [6.4, 5.519, 9.423]]}, "structure_after_r2SCAN": {"cell_angstrom": [10.5, 10.5, 30.0], "elements": "Si O O O O Si O Si O O O O O O O O Si O O O O Si Si O Si Si Si Si O O O O O O O O O Si O O O Si Si O O O Si O Si Si Si Si O O Si O O O O O O O Si Si O O Si Si O Si O O Hf O O O Hf O O Hf O Hf Hf Hf O O O Hf Hf Hf O O O O O O O O O O O Hf O Hf Hf O O O Hf Hf O Hf O Hf O O O O O Hf Hf O O O O O Hf O O O O Hf Hf O Hf O O O O O O O Hf Hf La La O O O La O O O La O O O Ba Ba La O La O", "tags": "1111100110011010000000000111011101111111110010011001101101101011000000012121111111212112121212121221222211211111112122222122211122122111222212221111111111111111111", "positions_angstrom": [[3.357, 1.358, 11.467], [5.483, 1.388, 14.76], [2.267, 6.071, 16.078], [1.686, 10.148, 9.925], [4.204, 0.314, 10.521], [8.188, 0.898, 7.007], [1.486, 5.811, 5.358], [7.719, 8.448, 16.657], [5.48, 3.974, 14.221], [5.612, 6.841, 7.354], [10.018, 4.666, 8.617], [8.191, 2.411, 10.481], [9.212, 4.177, 14.274], [2.063, 1.444, 7.978], [8.925, 8.857, 10.385], [3.98, 1.221, 6.029], [5.26, 0.381, 6.6], [0.76, 6.857, 7.673], [5.217, 0.581, 8.2], [10.128, 4.132, 6.111], [8.543, 2.496, 7.333], [6.962, 6.324, 8.153], [1.515, 7.2, 6.267], [6.756, 0.891, 6.195], [4.861, 9.972, 9.309], [4.357, 8.379, 13.859], [9.523, 1.754, 11.1], [9.458, 9.261, 11.845], [9.312, 0.175, 6.032], [6.929, 4.548, 18.116], [6.997, 4.447, 11.693], [6.814, 6.9, 11.895], [3.102, 7.544, 6.481], [2.916, 8.276, 11.37], [2.671, 2.48, 10.558], [2.323, 0.359, 12.267], [6.285, 9.425, 9.909], [9.723, 2.63, 13.972], [0.526, 8.965, 11.996], [10.436, 1.548, 9.756], [5.608, 2.851, 10.1], [5.349, 2.489, 13.592], [1.259, 4.335, 6.071], [4.125, 8.691, 8.615], [1.759, 5.533, 9.859], [7.865, 5.227, 7.287], [2.407, 1.551, 6.347], [2.84, 8.774, 14.327], [4.96, 8.2, 16.648], [0.943, 5.465, 8.494], [9.067, 4.085, 7.366], [7.754, 9.139, 9.312], [8.731, 8.589, 13.102], [0.387, 9.993, 7.897], [1.946, 9.517, 11.397], [9.11, 0.353, 11.845], [1.448, 0.438, 5.652], [4.014, 2.166, 12.73], [0.612, 10.115, 16.128], [7.754, 7.709, 8.586], [10.106, 2.611, 12.339], [8.077, 10.421, 8.352], [6.805, 2.926, 11.124], [6.105, 5.72, 11.102], [0.643, 8.482, 5.714], [5.111, 9.277, 6.275], [0.287, 9.986, 6.274], [4.492, 8.036, 7.159], [2.027, 2.975, 5.614], [0.948, 0.635, 8.898], [1.867, 4.512, 7.574], [8.654, 1.568, 14.474], [7.663, 9.989, 22.391], [2.106, 3.168, 20.283], [3.782, 9.982, 23.877], [7.404, 2.887, 20.358], [9.171, 1.877, 19.46], [0.357, 6.284, 13.657], [1.726, 4.714, 18.259], [2.912, 6.429, 18.205], [4.128, 7.884, 19.042], [3.03, 9.892, 18.639], [-0.172, 1.227, 23.488], [3.993, 5.157, 15.208], [6.548, 1.24, 22.108], [1.538, 8.201, 18.192], [7.146, 9.848, 20.376], [5.08, 1.235, 23.501], [5.789, 8.337, 19.995], [2.42, 6.473, 22.397], [9.756, 3.765, 19.374], [0.973, 9.975, 23.915], [6.737, 6.525, 20.158], [3.782, 6.476, 23.878], [-0.445, 10.335, 19.236], [0.975, 6.472, 23.915], [2.75, 1.242, 17.977], [6.228, 6.488, 23.929], [0.978, 2.973, 23.914], [6.325, 8.431, 17.621], [3.832, 4.732, 21.913], [-0.169, 8.225, 23.492], [3.829, 1.23, 21.916], [-0.17, 4.725, 23.491], [3.184, 3.165, 18.466], [4.976, 2.69, 19.351], [3.786, 2.984, 23.87], [7.473, 1.145, 18.533], [0.737, 4.786, 14.99], [0.449, 8.442, 19.882], [3.775, 9.251, 16.859], [6.12, 1.149, 19.966], [4.215, 5.07, 18.991], [0.824, 4.789, 20.036], [9.075, 1.239, 21.904], [-0.296, 5.821, 16.35], [9.08, 8.234, 21.908], [3.833, 8.224, 21.919], [9.033, 9.988, 23.862], [5.079, 4.735, 23.503], [7.666, 6.488, 22.396], [3.777, 3.626, 16.56], [6.551, 8.236, 22.111], [6.228, 2.986, 23.923], [6.225, 9.986, 23.92], [8.972, 8.4, 17.713], [5.961, 4.569, 19.752], [4.782, 10.232, 19.54], [1.302, 1.225, 22.1], [9.034, 6.483, 23.87], [2.099, 6.482, 20.26], [7.664, 2.989, 22.392], [2.418, 9.976, 22.398], [1.997, 9.726, 20.327], [9.584, 10.47, 17.207], [5.079, 9.418, 12.876], [9.077, 4.737, 21.907], [1.306, 8.223, 22.107], [6.55, 4.742, 22.112], [1.302, 4.724, 22.102], [-0.379, 6.59, 19.79], [9.036, 2.985, 23.864], [5.081, 8.232, 23.506], [2.418, 2.976, 22.393], [7.013, 10.288, 13.719], [2.365, 6.22, 12.096], [7.791, 7.096, 15.782], [2.567, 4.608, 13.937], [7.918, 9.911, 16.014], [8.196, 6.225, 13.602], [0.638, 2.705, 14.791], [4.509, 5.427, 11.122], [9.635, 1.895, 17.53], [0.975, 7.958, 15.48], [4.322, 6.736, 13.737], [6.552, 2.083, 12.518], [4.582, 6.628, 16.716], [7.052, 2.627, 16.411], [2.72, 1.017, 15.216], [8.8, 5.89, 18.028], [5.481, 8.576, 15.149], [3.806, 3.961, 9.406], [6.41, 5.602, 9.466]]}, "run_times": ["melt and quench of 2 cells with the learned potential PET-MAD, 64 runs (163 atoms): 2,052 to 6,384 s each on 4 vCPUs (AMD EPYC, Intel Xeon).", "r²SCAN relaxation, 128 runs (163 atoms): 150 to 1,364 s each on 16 vCPUs (AMD EPYC, Intel Xeon).", "HSE06 single point, 4 runs (163 atoms): 572 to 714 s each on 16 vCPUs (AMD EPYC)."]}